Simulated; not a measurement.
{"formula": "Pd4AuIn3", "space_group": "P4/mmm", "property": "relaxed structure and formation energy", "method": {"name": "r²SCAN", "program": "dft", "known_error": "On alloys and other crystals with few anions or none in our tests, it missed measured formation enthalpies by 0.05 eV per atom and volumes by 1.5% on average. Its competing phases and elements may have used any of our builds. Put on one zero, their energies agreed within 0.13 meV per atom in nine of ten, but about one magnetic run in fifty ended in another state."}, "notes": ["The values with spin–orbit coupling rest on a further run, with no atom moved. All the others leave it out.", "The hull is built from a list of measured and predicted phases of these elements, in the same method. Most of those were relaxed by a learned potential and then loosely by DFT, which in a few left the potential's cell as it was.", "In our tests the cohesive energies of 22 transition metals missed by 0.4 eV per atom on average, and a compound carries its elements' errors in proportion.", "The states at the Fermi level are averaged over about 0.1 eV.", "A label such as In1 counts that element's sites, in the structure's order.", "The formation energy is relative to fcc Pd (ferromagnetic in r²SCAN, unlike the real metal; the moments lower that metal by about 10 meV per Pd atom), fcc Au and tetragonal In."], "structure": {"cell": {"a": 4.516, "c": 6.685}, "sites": [["Pd", "4i", 0, 0.5, 0.2563], ["Au", "1a", 0, 0, 0], ["In", "1b", 0, 0, 0.5], ["In", "1c", 0.5, 0.5, 0], ["In", "1d", 0.5, 0.5, 0.5]], "relaxed_in": "r²SCAN", "before_relaxation": {"source": "a calculated one from the Alexandria database", "space_group": "Pmma", "cell": {"a": 9.469, "b": 6.247, "c": 4.749}, "sites": [["Pd", "4g", 0, 0.2542, 0], ["Pd", "4k", 0.25, 0.2549, 0.4455], ["Au", "2c", 0, 0, 0.5], ["In", "2d", 0, 0.5, 0.5], ["In", "2e", 0.25, 0, 0.9486], ["In", "2f", 0.25, 0.5, 0.955]]}}, "values": {"formation_energy_eV_per_atom": -0.51, "energy_above_hull_meV_per_atom": 16, "cohesive_energy_eV_per_atom": 3.89, "band_gap_eV": 0.0, "states_at_fermi_level_per_eV_per_atom": 0.35, "unenhanced_sommerfeld_coefficient_mJ_per_K2_per_mol_of_atoms": 0.83, "density_g_per_cm3": 11.78, "volume_Å3_per_atom": 17.04, "magnetic_order": "none", "formation_energy_with_spin_orbit_eV_per_atom": -0.508, "band_gap_with_spin_orbit_eV": 0.0, "states_at_fermi_level_with_spin_orbit_per_eV_per_atom": 0.35, "dimensions_of_bonding": 3, "is_polar": false, "nearest_neighbours_Å": {"Pd–In": 2.78, "Pd–Au": 2.83}, "neighbours": {"Pd": "6 In (4 at 2.78 and 2 at 2.83 Å), 2 Au at 2.83 Å and 5 Pd (4 at 3.19 and 1 at 3.26 Å)", "Au": "8 Pd at 2.83 Å and 4 In at 3.19 Å", "In1": "8 Pd at 2.78 Å and 4 In at 3.19 Å", "In2": "8 Pd at 2.83 Å and 4 Au at 3.19 Å", "In3": "8 Pd at 2.78 Å and 4 In at 3.19 Å"}, "lowest_mixture_of_other_formulas": [{"formula": "Pd2AuIn", "space_group": "P4/mmm", "share_of_atoms": 0.5, "formation_energy_eV_per_atom": -0.478, "structure_is_from": "OQMD"}, {"formula": "Pd13In9", "space_group": "P-3m1", "share_of_atoms": 0.262, "formation_energy_eV_per_atom": -0.588, "structure_is_by_analogy": true}, {"formula": "Pd2In3", "space_group": "P-3m1", "share_of_atoms": 0.238, "formation_energy_eV_per_atom": -0.556, "structure_is_from": "the Materials Project"}], "energy_above_that_mixture_meV_per_atom": 16}, "notes_on_the_results": {"notes": ["DFT reaches this structure both by itself and after a learned potential has taken the relaxation's first steps. No distortion of lower symmetry was looked for, except any that an order of spins or orbitals brings, so the crystal may be unstable against one.", "The crystal's relaxation began in space group Pmma with 16 atoms in the primitive cell, and ended within 0.03 Å of the higher symmetry of space group P4/mmm.", "No other structure of this formula was found to lie lower.", "No lower state came from starting with parallel spins."]}, "run_times": {"relaxation_and_ground_state": ["The learned potential PET-MAD, first guess at the structure, which DFT may not use (16 atoms): 13 s on 4 vCPUs (AMD EPYC).", "r²SCAN single point, 10 runs: from 6 s (8 atoms, 64 k-points, spin-polarised) to 22 s (16 atoms, 120 k-points, light settings) on 4 vCPUs, summing to 2.4 min.", "r²SCAN relaxation, 6 runs: from 18 s (8 atoms, 256 k-points, 7 steps) to 2.9 min (16 atoms, 320 k-points, 6 steps) on 4 vCPUs (Intel Xeon), summing to 6.2 min.", "r²SCAN single point with band energies (8 atoms, 288 k-points, bands at 160 k-points): 9 s on 4 vCPUs (AMD EPYC 9R45).", "r²SCAN single point with density of states (8 atoms, 245 k-points, 1,960-point k-mesh for the density of states): 16 s on 4 vCPUs (Intel Xeon 6975P-C).", "r²SCAN+SOC single point with density of states (8 atoms, 245 k-points, 1,960-point k-mesh for the density of states): 4.9 min on 4 vCPUs (AMD EPYC 7R43).", "Together these used 56 vCPU-minutes."]}}